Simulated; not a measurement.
{"formula": "Zr4Co2In4Sn", "space_group": "P2/m", "property": "surface energy and work function", "of": {"face": "(0 0 1)", "terminations": ["Sn, with ZrIn at 1.37 Å beneath it as cut", "ZrIn, with In at 1.69 Å beneath it as cut"]}, "method": {"name": "r²SCAN on a slab", "program": "dft", "known_error": "In our r²SCAN tests on four faces of Fe and Ni, work functions were 0.25 to 1.0 eV too low, and Fe's mean surface energy matched measurement; other magnets' are untested."}, "notes": ["The slab was started in the crystal's magnetic order, and no other was tried at the face.", "The surface stress is rough: in our test on one face of a metal, it went from 0.8 to 1.9 N/m with the mesh and the thickness.", "The moments are sizes, for each element's outermost atoms, however deep those lie. Each is within a sphere whose radius is about 0.4 of its atom's shortest bond, so a change in that bond at the face changes the value by that alone.", "The slab's two sides differ, so its energy and stress are their means, and any pair of numbers is in the order of the terminations.", "The slab is bare and stoichiometric. A learned potential (PET-OMat) chose its cut and starting positions, from which r²SCAN relaxed it, with its middle held. A reconstruction may have been missed, and no other thickness was tried.", "The values leave out spin–orbit coupling.", "The remaining notes are on the crystal's structure and ground state.", "r²SCAN puts the magnetic metals Cr, Fe and Co too low in energy beside many of their compounds, so one that has been made can seem unstable, most of all where that element is among its competing phases.", "r²SCAN can give a metal moments that are too large, or that the real one lacks, and can choose the wrong order."], "values": {"mean_surface_energy_J_per_m2": 1.21, "work_function_eV": [4.58, 3.97], "mean_tensile_surface_stress_averaged_over_directions_N_per_m": 1.4, "outer_atoms_move_out_from_slab_middle_A": [{"Sn": 0.02}, {"Zr": -0.2, "In": 0.05}], "moment_within_spheres_of_topmost_atoms_μB": [{"Co": 1.06}, {"Co": 1.02}], "their_moment_within_spheres_in_the_crystal_μB": [{"Co": 1.24}, {"Co": 1.24}]}, "structure": {"cell": {"a": 7.446, "b": 3.258, "c": 9.246, "beta": 95.11}, "sites": [["Zr", "2m", 0.2948, 0, 0.559], ["Zr", "2m", 0.3144, 0, 0.149], ["Co", "2n", 0.4259, 0.5, 0.3667], ["In", "2n", 0.042, 0.5, 0.3315], ["In", "2n", 0.3415, 0.5, 0.8522], ["Sn", "1b", 0, 0.5, 0]], "relaxed_in": "r²SCAN", "starting_structure": "a calculated one, made by putting other elements into a structure from the Materials Project or the Crystallography Open Database and relaxing it with the learned potential PET-OMat", "slab": {"atoms": 44, "thickness_A": 18.4, "surface_cell": {"a": 3.26, "b": 14.89, "gamma": 90.0}}}, "ground_state": {"method": "r²SCAN", "program": "dft", "energy_above_hull_meV_per_atom": 22, "magnetic_order": "antiferromagnetic"}, "notes_on_the_results": {"notes": ["The cut breaks 16.5 Zr–In (3.21 Å), 8.2 In–Sn (2.99 to 3.05 Å), 8.2 Zr–Sn (3.08 Å) and 4.1 In–In (3.45 Å) bonds per nm², for the two new faces together.", "Another cut of this face gives 1.21 J/m²."]}, "run_times": {"this_property": ["The learned potential PET-OMat, first guess at the structure, which DFT may not use (22 atoms): 10 s on 4 vCPUs (AMD EPYC).", "The learned potential PET-OMat, screening and relaxations of candidate slabs, 3 runs (at most 96 atoms): from 55 s (1 face) to 3.1 min (12 faces) on 16 vCPUs, summing to 5.0 min.", "r²SCAN relaxation in a fixed cell, 7 runs (spin-polarised, cell with vacuum): from 92 s (22 atoms, 48 k-points, 5 steps) to 4.8 min (44 atoms, 36 k-points, 5 steps) on 16 vCPUs, summing to 19 min.", "r²SCAN single point, 9 runs (spin-polarised): from 81 s (22 atoms, 544 k-points) to 7.2 min (44 atoms, 68 k-points, cell with vacuum) on 16 vCPUs, summing to 30 min.", "Together these used 14 vCPU-hours.", "These runs were for 5 cuts of its faces together."]}}